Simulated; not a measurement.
{"formula": "Sc2CuZn16", "space_group": "R3m", "property": "optical response and colour of a metal", "method": {"name": "r²SCAN", "program": "dft", "known_error": "In our tests on 21 metals, its reflectance near 633 nm missed the measured one by 4 percentage points in the median, but by 19 to 28 in copper, TiN and AuAl₂, and in an earlier test by 38 in VN."}, "notes": ["The spectrum is that of independent particles, without local fields or spin–orbit coupling. The free electrons' damping isn't calculated, but taken as 0.1 eV. The transitions between bands are smeared by 0.1 eV, and their lifetimes, which would smooth peaks and dips, are left out.", "A reflectance is a flat surface's at normal incidence, and the colour is that of its mirror reflection in daylight. They and ε are means over polarisations. The film is free-standing and has that mean ε, and the sunlight is AM1.5G. The sphere is far smaller than the wavelength, and a value for a range is a mean over photon energy. The dip is the lowest clear local minimum from 390 to 750 nm, and its place is only rough.", "The lowest plasmon is taken as the first energy at which ε₁ rises through zero with an ε₂ under 2, or under 5 if that zero is sharp. The strongest peak of energy loss can lie far higher. Over 8 eV ε₁ often grazes zero, so the plasmon can be many eV wide, and another zero could have counted. Its energy hasn't been tested against measurement."], "values": {"unscreened_plasma_energy_of_free_electrons_eV": 3.99, "polarisation_of_plasmon_and_onset": "none, as they are those of the mean ε", "lowest_plasmon_eV": 12.75, "interband_onset_eV": null, "reflectance_percent": {"450 nm": 59, "550 nm": 54, "633 nm": 54, "650 nm": 55}, "permittivity_at_633_nm": {"ε1": 0.99, "ε2": 22}, "dip_in_reflectance": {"wavelength_nm": 610, "reflectance_percent": 54}, "interband_ε2": {"0.5 eV": 136, "0.75 eV": 66, "1 eV": 35, "1.25 eV": 25, "1.5 eV": 22, "2 eV": 22, "3 eV": 25, "5 eV": 5.5}, "colour_CIELAB": {"L*": 79, "a*": 1, "b*": -4, "C*": 4}, "sunlight_absorbed_by_an_opaque_piece_percent": 36, "daylight_through_a_10_nm_film_percent": 19, "width_of_hyperbolic_range_eV": 0.0, "absorption_of_a_small_sphere_in_water_um2_per_um3": {"400 to 700 nm": 10, "700 to 1350 nm": 5.2}, "mean_interband_ε2_from_800_to_2500_nm": 48}, "structure": {"cell": {"a": 8.694, "c": 12.841}, "sites": [["Sc", "3a", 0, 0, 0], ["Sc", "3a", 0, 0, 0.3355], ["Cu", "3a", 0, 0, 0.5672], ["Zn", "3a", 0, 0, 0.7665], ["Zn", "9b", 0.1635, 0.8365, 0.1514], ["Zn", "9b", 0.1642, 0.8358, 0.4998], ["Zn", "9b", 0.1723, 0.8277, 0.8485], ["Zn", "18c", 0.0349, 0.3682, 0.3328]], "relaxed_in": "r²SCAN", "starting_structure": "a calculated one from the Alexandria database"}, "ground_state": {"method": "r²SCAN", "program": "dft", "energy_above_hull_meV_per_atom": 9, "magnetic_order": "none"}, "notes_on_the_results": {"notes": ["The mean ε₁ first rises through zero at 1.83 eV, but with an ε₂ of 23 that is too damped to count as a plasmon. The lowest zero that is sharp, or has little loss, is the plasmon at 12.75 eV.", "Up to 8 eV, the mean ε₂ of the transitions between bands has a local peak of 27 at 2.8 eV. It is already over 1 at 0.3 eV, the lowest energy that is looked at, so no onset is given. A clear window, in which it stays under 1 just above the plasmon, is looked for only where the plasmon lies under 5 eV.", "At 633 nm, depending on the polarisation, it reflects 55% across c and 53% along c, a contrast of 2 points.", "The absorption of a small sphere of it in water has no strong, clear peak between 0.5 and 5 eV, but rises to 56 μm² per μm³ by 5 eV. The sphere's plasmon needs ε₁ near −3.5 and a small ε₂.", "From 1.74 eV to 1.88 eV, ε₁ is negative for one polarisation and positive for another, and that is the widest of several such stretches. But to count as hyperbolic it has to be larger in size than ε₂ in both, and no such range is 0.05 eV wide. Within that stretch it comes nearest at 1.85 eV, where ε is 0.29 + 23i across c and −0.34 + 21i along c."]}, "run_times": {"this_property": ["r²SCAN single point with independent-particle optics (19 atoms, 200 k-points, 214 bands, k·p interpolation between the k-points): 4.7 min on 4 vCPUs (Intel Xeon)."]}}